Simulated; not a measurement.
{"formula": "MgPd2F8", "space_group": "C2/m", "property": "magnetic ground state among collinear orders", "method": {"name": "r²SCAN", "program": "dft", "known_error": "On insulators without a U in our tests, it told rightly whether a magnet has a net moment or is an antiferromagnet in 124 of 135, missed measured ordered moments by 0.4 μB on average, and gave an order to 9 of 22 that really have none. Its competing phases and elements may have used any of our builds. Put on one zero, their energies agreed within 0.13 meV per atom in nine of ten, but about one magnetic run in fifty ended in another state."}, "notes": ["The moments are spins alone, and a site's is that within a sphere whose radius is about 0.4 of its atom's shortest bond."], "caution": "Some of these results are doubtful; see the notes after them.", "structure": {"cell": {"a": 9.028, "b": 6.631, "c": 4.541, "beta": 94.04}, "sites": [["Mg", "2a", 0, 0, 0], ["Pd", "4i", 0.3753, 0, 0.7499], ["F", "4i", 0.1622, 0, 0.7381], ["F", "4i", 0.404, 0, 0.2487], ["F", "8j", 0.1187, 0.2086, 0.2379]], "relaxed_in": "r²SCAN", "starting_structure": "a calculated one from the Alexandria database"}, "values": {"magnetic_order": "antiferromagnetic", "kind_of_order_is_decided_in_this_method": false, "net_moment_μB_per_formula_unit": 0.0, "site_moments_μB": {"Pd": [0.54, -0.54]}, "list_of_orders": [{"order": "spins opposed in none of the Pd–Pd pairs at 3.02 Å, all at 3.27 Å, all at 4.48 Å, half at 4.54 Å, all at 6.66 Å, half at 6.95 Å and none at 7.00 Å", "energy_meV_per_magnetic_atom": -125}, {"order": "the ground state's order (spins opposed in all of the Pd–Pd pairs at 3.02 Å, none at 3.27 Å, all at 4.48 Å, half at 4.54 Å, all at 6.66 Å, half at 6.95 Å and all at 7.00 Å)", "energy_meV_per_magnetic_atom": -125}, {"order": "spins opposed in all of the Pd–Pd pairs at 3.02 Å, none at 3.27 Å, all at 4.48 Å, half at 4.54 Å, none at 6.66 Å, half at 6.95 Å and all at 7.00 Å", "energy_meV_per_magnetic_atom": -125}, {"order": "spins opposed in none of the Pd–Pd pairs at 3.02 Å, all at 3.27 Å, all at 4.48 Å, half at 4.54 Å, all at 6.66 Å, half at 6.95 Å and all at 7.00 Å", "energy_meV_per_magnetic_atom": -125}, {"order": "no moments", "energy_meV_per_magnetic_atom": 0}]}, "ground_state": {"method": "r²SCAN", "program": "dft", "energy_above_hull_meV_per_atom": 79}, "notes_on_the_results": {"notes": ["By their coarse meshes of k-points, the list's energies can be several meV off.", "The magnetic order is undecided, since a start with parallel spins from this structure ends lower. The values are for the lowest order that the search found. Spins are opposed in all of the Pd–Pd pairs at 3.08 Å and in none at 3.31 Å. The pairs that F bridges at over 140° are Pd–F–Pd at 4.54 Å (167°), all opposed.", "This is the lowest state, but for one that is told of below, found from 17 collinear starts. The list's distances and energies, per Pd, are from rougher runs with fewer k-points, on the structure to which parallel spins first relaxed. With the two compared states relaxed and with the full k-points, this state lies 42 meV per Pd below parallel spins. The list leaves out further states, from −125 up. In the list, the state at 0 is a metal.", "A start with parallel spins that is relaxed from this order's structure ends 52 meV per Pd below it, whether or not its spins stayed parallel, which leaves the order in doubt. So the larger difference holds a change of structure, and isn't only a coupling of the spins.", "Parallel spins gain 87 meV per Pd over the state without moments, to which they first led, when they are relaxed from the opposed order's symmetrised structure, with the net moment held at 2 μB in the primitive cell. That shifts atoms by up to 0.40 Å, and the gain includes any tilts or other moves that come with it. The comparison of the orders is with that state.", "Without a U, the gap in r²SCAN of a compound with moments on an open d shell can be several times too narrow."]}}